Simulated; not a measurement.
{"formula": "Sc3RhB7", "space_group": "Cmcm", "property": "Bader charges", "method": {"name": "r²SCAN, with Bader's analysis of the density", "program": "our DFT code", "known_error": "In our tests on over 100 crystals, our DFT code's and VASP's mean charges of an element differed by 0.01 e in the median, and by about 0.3 e at most, in perchlorates, where our DFT code's match a calculation with all the electrons."}, "notes": ["Sites are numbered by element in the order of the structure's list, and are given only where an element's atoms differ by 0.05 e or more.", "A Bader charge is not an oxidation state: in a salt it's usually smaller, and in an alloy it also counts how the atoms share the space.", "Our own script averages the atoms' charges, and gives any maximum of the density on a bond between two like atoms of a non-metal or metalloid to those atoms.", "Electrons between the atoms, as in an electride, count as an atom's unless the density has a maximum there."], "values": {"mean_charges_e": {"Sc": 1.58, "Rh": -0.21, "B": -0.65}, "charges_of_unlike_sites_e": {"B1": -0.94, "B2": -0.82, "B3": -0.49, "B4": -0.48}, "mean_basin_volumes_Å3": {"Sc": 9.9, "Rh": 13.7, "B": 9.8}}, "structure": {"cell": {"a": 3.322, "b": 14.902, "c": 9.022}, "sites": [["Sc", "4c", 0, 0.2499, 0.25], ["Sc", "8f", 0, 0.1078, 0.5568], ["Rh", "4c", 0, 0.0512, 0.25], ["B", "4c", 0, 0.4442, 0.25], ["B", "8f", 0, 0.272, 0.533], ["B", "8f", 0, 0.3662, 0.6505], ["B", "8f", 0, 0.4835, 0.5938]], "relaxed_in": "r²SCAN", "starting_structure": "a calculated one from the Alexandria database"}, "ground_state": {"method": "r²SCAN", "program": "our DFT code", "energy_above_hull_meV_per_atom": 54, "magnetic_order": "none"}, "run_times": {"this_property": ["Our DFT code, r²SCAN single point with Bader charges (22 atoms, 450 k-points): 17 s on 16 vCPUs (AMD EPYC)."]}}